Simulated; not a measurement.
{"film": "amorphous sp²-bonded BN", "guest": "Zr", "charge": "+1", "method": "Plane-wave PAW DFT in our DFT code, at Γ, in fixed periodic cells with one added atom of the guest. Many starts were proposed by a learned potential, and r²SCAN found every structure here, with a cutoff of 330 eV, coarse grids and a held total spin. Energies are single points at those structures, with a free spin and the program's search for lower electronic states, in r²SCAN, r²SCAN+rVV10 and PBEsol at 570 eV, and in HSE06 and DD-PBE0 at 510 eV. (The cutoffs are smooth, and the program's warnings quote their upper ends, 10% higher.) Another method may prefer another site, spin or path than r²SCAN's. DD-PBE0 is PBE0 with 1/ε∞ of exact exchange, here 0.27. A full shell with a wide gap was tested for a magnetic state only in r²SCAN. There is no spin–orbit coupling, and no thermal or zero-point term. A cell's highest filled and lowest empty Kohn–Sham levels are given where they lie at the guest, shifted for its images, which can put them outside the gap.", "cells": "The film is modelled by 5 periodic cells, with no surface, which were chosen from 12 for a low energy and a wide gap. Each was built from chosen groups, with no dangling bond, by Wooten, Winer and Weaire's bond switching on our own rough springs, at a chosen 2.1 g/cm³, so its chemistry is assumed, and a deposited film has more defects. The learned potential PET-MAD-S 1.6 then relaxed each, with or without a brief anneal, and kept whichever of 20 or more local disturbances lowered it, and r²SCAN+rVV10 relaxed it to zero stress. This record uses 3 of them.", "check_against_measurements": "This film and charge haven't been checked. In the method's main check, which it missed, singly charged ions' barriers in SiO₂ and As₂Se₃ were about a quarter too low. Six looser comparisons were from 56% too low to 31% too high, and four disputed or doubtful measurements were missed by factors of 2 to 9.", "known_errors": "Cells' barriers scatter by a median 21% of their mean. A missed chain leaves a barrier too high, and a missed site too low. Searched twice as hard from another seed, 11 barriers under 2.8 eV moved by a mean of 7% (37% at worst). Higher ones are usually too high: 11 moved by a mean of 12% (39% at worst), mostly downwards. The RPA, at r²SCAN's structures, differed from 113 full shells' barriers by a mean of 4%, and VASP's r²SCAN from 14 barriers by 1%. In cells four times as large, 9 barriers at charge +1 moved by a mean of 1.4%, and 3 other saddles weren't found again. Real films have rarer and deeper traps, and other defects, than a few small cells do.", "film_alone": {"atoms_in_a_cell": {"B": 66, "N": 66}, "density_g_per_cm3": 2.14, "r²SCAN_permittivity_at_Γ_as_a_median_of_three_cells": {"static": 5.74, "optical": 3.69}, "gap_at_Γ_eV": {"r²SCAN": 2.53, "r²SCAN+rVV10": 2.5, "PBEsol": 1.99, "HSE06": 3.39, "DD-PBE0": 4.33}, "flaws_summed_over_these_cells": {"B with 4 bonds": 2}}, "definitions": "A cell's barrier is the highest top on the lowest chain of hops found that takes the guest from its lowest site to a site at least 10 Å away, and counts from the lowest site. The search, in r²SCAN, pulled the guest from the low sites in many directions, ran elastic bands between some of them, converged the saddles that mattered, and relaxed to both sides of each. The other methods were run only at the first site and r²SCAN's one or two highest tops, so they can miss their own highest. It's that atom's own barrier, with no field and no other defect. The charge is the whole cell's, and the barrier has no correction for its images. The film's strain energy is that of its atoms as they stand, with the guest taken away, over the untouched film. Its lasting change compares the last site with the first, each emptied and relaxed. Two of the film's atoms count as bonded up to 0.33 Å over their covalent radii's sum, unless both are Si, Ge, B or P and they share two or more N, O or C neighbours. A bond is listed as broken or made only if their distance also changes by over 0.5 Å, and a metal's contacts with metals, Si or Ge aren't listed.", "this_charge's_mean_energy_over_the_stablest_at_mid-gap_eV": {"r²SCAN": 0.0, "HSE06": 0.0}, "methods_spread_percent_of_r²SCAN's": 13, "methods_agree_on_the_cells'_order": true, "by_cell": {"cell 1": {"search": "9 paths that a learned potential proposed, 177 pulls (34 of them drawing together atoms of the film that had lost a bond) and 8 bands met 116 sites and 31 converged saddles, in 14,510 force calls, of which the last 7,139 gained little or nothing.", "r²SCAN": {"lowest_site": {"film's_bonds_changed": {"broken": {"B–N": 4}, "made": {"B–B": 1, "B–N": 3}}, "neighbours_Å": "N 2.05, N 2.06, N 2.23, N 2.30, N 2.36, N 2.47", "guest's_Bader_charge_e": 2.38, "cell's_moment_μB": 1.0, "guest's_Hirshfeld_moment_μB": 0.07, "film's_strain_energy_eV": 6.25, "atoms_within_3.6_Å_of_the_guest_xyz": "N -1.84 -0.73 0.54; N -0.41 1.89 -0.72; N 0.10 0.85 2.06; N 0.25 -2.13 -0.81; N 2.18 -0.89 0.09; N -1.27 -0.70 -2.00; B -1.53 2.14 0.24; B -2.20 -1.35 -0.82; B 1.58 -2.21 -0.20; B -0.57 2.17 1.66; B -0.27 -1.72 -2.20; B 1.58 0.85 2.46; B 0.63 2.75 -1.24; B -2.24 -0.96 1.92; B 2.74 -0.35 1.46; B -0.80 -3.06 -0.19; B 2.95 -0.44 -1.10; B -0.40 0.07 3.25; N 1.99 -0.61 2.73; N -1.37 -0.95 3.10; N -2.93 2.01 0.06; N 1.94 2.94 -0.55; N -2.07 -2.84 -0.72"}, "highest_top": {"distance_from_the_lowest_site_Å": 2.7, "film's_bonds_changed_since_then": {"broken": {"B–N": 3}, "made": {"B–N": 4}}, "neighbours_Å": "N 1.94, N 2.03, N 2.15, N 2.59, N 2.62", "guest's_Bader_charge_e": 2.0, "cell's_moment_μB": 1.0, "guest's_Hirshfeld_moment_μB": 0.53, "highest_filled_level": {"over_the_film's_valence_edge_eV": -0.14, "share_on_the_guest": 0.41}, "film's_strain_energy_eV": 5.39, "atoms_within_3.6_Å_of_the_guest_xyz": "N 0.54 0.73 1.72; N -0.59 -1.89 0.42; N 0.30 0.74 -1.99; B -1.89 -1.51 -0.42; B -1.24 0.58 -2.07; B 1.56 1.57 1.18; N -1.77 -0.81 -1.72; N 1.17 2.34 -0.09; B 0.63 2.12 -1.41; B -0.28 -1.94 1.96; B -0.69 0.37 2.82; N -0.95 -1.20 2.94; N -2.09 1.68 -1.95; B -0.37 -3.34 0.09; B -2.99 0.91 1.34; N -2.01 1.13 2.50; N -2.88 1.85 0.30; B 1.06 0.49 -3.28"}, "hops": [{"top_eV": 3.25, "neighbours_at_the_top_Å": "N 1.90, N 2.26, N 2.58, N 2.63, B 2.64", "next_site_eV": 0.55, "neighbours_there_Å": "N 2.00, N 2.25, N 2.39, N 2.44, N 2.49, B 2.54", "guest_moves_Å": 3.2, "film's_largest_move_Å": 2.1, "lesser_sites_passed": 1}, {"top_eV": 3.73, "neighbours_at_the_top_Å": "N 1.94, N 2.03, N 2.15, N 2.59, N 2.62", "next_site_eV": 2.41, "neighbours_there_Å": "N 2.02, N 2.16, N 2.33, N 2.42, N 2.47, B 2.50, N 2.55, B 2.60", "guest_moves_Å": 3.3, "film's_largest_move_Å": 2.2}, {"top_eV": 3.42, "neighbours_at_the_top_Å": "N 2.06, N 2.25, N 2.31, N 2.34, N 2.34, B 2.35, N 2.42, N 3.04", "next_site_eV": 2.62, "neighbours_there_Å": "N 2.07, N 2.08, N 2.28, B 2.32, N 2.35, N 2.40, N 2.54, B 2.54, N 2.63", "guest_moves_Å": 2.6, "film's_largest_move_Å": 1.0, "lesser_sites_passed": 4}, {"top_eV": 3.3, "neighbours_at_the_top_Å": "N 2.05, N 2.14, N 2.19, N 2.33, N 2.40, B 2.57, N 2.60, N 2.61", "next_site_eV": 1.42, "neighbours_there_Å": "N 2.13, B 2.32, N 2.32, B 2.38, N 2.40, N 2.42, N 2.44, B 2.50, N 2.63", "guest_moves_Å": 0.2, "film's_largest_move_Å": 1.6, "lesser_sites_passed": 2}, {"top_eV": 2.72, "neighbours_at_the_top_Å": "N 2.01, N 2.26, N 2.27, B 2.35", "next_site_eV": 1.28, "neighbours_there_Å": "N 1.95, B 2.26, N 2.31, N 2.39, N 2.40", "guest_moves_Å": 3.2, "film's_largest_move_Å": 1.5, "lesser_sites_passed": 2}, {"top_eV": 3.65, "neighbours_at_the_top_Å": "N 2.21, N 2.23, N 2.34, N 2.64", "next_site_eV": 2.27, "neighbours_there_Å": "N 2.02, N 2.31, N 2.41, B 2.55, N 2.56", "guest_moves_Å": 2.9, "film's_largest_move_Å": 1.1, "lesser_sites_passed": 1}], "film's_bonds_changed_at_the_end": {"broken": {"B–B": 1, "B–N": 4}, "made": {"B–N": 5}}, "lasting_change_in_the_film_eV": 0.04}}, "cell 2": {"search": "6 paths that a learned potential proposed, 238 pulls (69 of them drawing together atoms of the film that had lost a bond) and 8 bands met 139 sites and 30 converged saddles, in 18,596 force calls, of which the last 7,698 gained little or nothing.", "r²SCAN": {"lowest_site": {"film's_bonds_changed": {"broken": {"B–N": 5}, "made": {"B–B": 1, "B–N": 6}}, "neighbours_Å": "N 2.05, N 2.12, N 2.28, N 2.52, N 2.54", "guest's_Bader_charge_e": 2.03, "cell's_moment_μB": 1.0, "guest's_Hirshfeld_moment_μB": 0.64, "highest_filled_level": {"over_the_film's_valence_edge_eV": 1.08, "share_on_the_guest": 0.56}, "film's_strain_energy_eV": 1.92, "atoms_within_3.6_Å_of_the_guest_xyz": "N -0.87 -1.83 0.28; N 2.06 0.12 0.51; N -1.14 0.93 1.74; N 0.09 0.16 -2.51; N 1.37 -2.11 -0.33; B 0.28 -2.60 0.54; B 2.42 -1.25 0.32; B 1.23 -1.99 -1.76; B 1.59 0.15 -2.57; B -0.73 -1.08 -2.75; B -0.10 1.23 2.80; B 2.80 1.37 0.30; B -2.28 1.79 1.24; B -1.56 -0.08 2.80; B -2.11 -2.44 0.52; B -0.58 1.38 -3.02; N -0.04 -2.30 -2.46; N 2.26 -1.11 -2.36; B 1.22 2.93 1.52"}, "highest_top": {"distance_from_the_lowest_site_Å": 4.6, "film's_bonds_changed_since_then": {"broken": {"B–B": 1, "B–N": 2}, "made": {"B–N": 2}}, "neighbours_Å": "B 2.24, N 2.25, N 2.29, N 2.31, B 2.35, N 2.37, B 2.40, N 2.44, B 3.08", "guest's_Bader_charge_e": 1.87, "cell's_moment_μB": 1.0, "guest's_Hirshfeld_moment_μB": 0.54, "highest_filled_level": {"over_the_film's_valence_edge_eV": 0.4, "share_on_the_guest": 0.42}, "lowest_empty_level": {"over_the_film's_valence_edge_eV": 1.51, "share_on_the_guest": 0.27}, "film's_strain_energy_eV": 3.06, "atoms_within_3.6_Å_of_the_guest_xyz": "B -2.04 0.34 -0.88; N -1.03 0.53 -1.93; N 1.24 0.26 1.90; N -2.08 -0.95 -0.34; B 0.18 -0.25 -2.33; N 1.31 -1.91 0.50; B -0.04 -2.32 0.60; N -1.92 1.51 0.02; B 2.20 1.01 1.03; N -0.41 -1.82 1.89; B 1.11 -1.31 2.03; B 0.38 2.76 1.30; B -1.36 2.75 -0.50; N 1.78 2.40 0.91; N 3.17 0.31 0.26; B -2.16 -2.29 -0.57; B 0.79 1.20 2.95; N 0.15 -1.53 -2.97; N -0.94 -3.21 -0.24; N -0.10 2.26 2.54; N -0.42 3.48 0.31"}, "hops": [{"top_eV": 4.01, "neighbours_at_the_top_Å": "N 1.99, B 2.27, N 2.28, N 2.30, N 2.37, B 2.38, B 2.41, N 2.64", "next_site_eV": 1.8, "neighbours_there_Å": "N 2.12, N 2.21, N 2.36, N 2.37, N 2.38, B 2.52, N 2.53, B 2.62, N 2.65", "guest_moves_Å": 4.3, "film's_largest_move_Å": 1.1}, {"top_eV": 4.33, "neighbours_at_the_top_Å": "B 2.24, N 2.25, N 2.29, N 2.31, B 2.35, N 2.37, B 2.40, N 2.44, B 3.08", "next_site_eV": 3.44, "neighbours_there_Å": "N 2.15, B 2.27, N 2.28, N 2.29, B 2.37, B 2.56", "guest_moves_Å": 3.3, "film's_largest_move_Å": 1.7, "lesser_sites_passed": 1}, {"top_eV": 3.89, "neighbours_at_the_top_Å": "N 2.16, B 2.27, N 2.27, N 2.28, B 2.37, B 2.57", "next_site_eV": 3.56, "neighbours_there_Å": "N 2.16, B 2.26, N 2.27, N 2.27, B 2.35, B 2.57", "guest_moves_Å": 0.1, "film's_largest_move_Å": 1.0}, {"top_eV": 4.32, "neighbours_at_the_top_Å": "N 2.17, B 2.25, N 2.32, B 2.34, B 2.39, N 2.55, N 2.69", "next_site_eV": 3.31, "neighbours_there_Å": "N 2.12, N 2.24, N 2.28, B 2.33, B 2.36, N 2.48, B 2.73", "guest_moves_Å": 1.7, "film's_largest_move_Å": 0.6, "lesser_sites_passed": 1}, {"top_eV": 4.19, "neighbours_at_the_top_Å": "N 2.08, N 2.25, B 2.30, B 2.48, N 2.54, B 2.60, N 2.68, N 3.02", "next_site_eV": 2.03, "neighbours_there_Å": "N 2.17, N 2.26, N 2.41, B 2.42, N 2.48", "guest_moves_Å": 3.2, "film's_largest_move_Å": 0.3}, {"top_eV": 2.82, "top_is": "the highest point of a pull or a band, as no saddle converged", "neighbours_at_the_top_Å": "N 2.04, N 2.29, N 2.41, N 2.70", "next_site_eV": 2.77, "neighbours_there_Å": "N 2.03, N 2.29, N 2.39, N 2.69, N 2.79", "guest_moves_Å": 1.8, "film's_largest_move_Å": 0.4}], "film's_bonds_changed_at_the_end": {"broken": {"B–B": 1, "B–N": 2}, "made": {"B–B": 1, "B–N": 2}}, "lasting_change_in_the_film_eV": -0.74}}, "cell 3": {"search": "8 paths that a learned potential proposed, 659 pulls (234 of them drawing together atoms of the film that had lost a bond) and 17 bands met 381 sites and 46 converged saddles, in 47,660 force calls, of which the last 15,169 gained little or nothing.", "r²SCAN": {"lowest_site": {"film's_bonds_changed": {"broken": {"B–N": 8}, "made": {"B–N": 10, "B–B": 1}}, "neighbours_Å": "N 2.08, N 2.10, N 2.35, B 2.38, N 2.46, N 2.56", "guest's_Bader_charge_e": 2.25, "cell's_moment_μB": 1.0, "guest's_Hirshfeld_moment_μB": 0.45, "highest_filled_level": {"over_the_film's_valence_edge_eV": 0.32, "share_on_the_guest": 0.34}, "lowest_empty_level": {"over_the_film's_valence_edge_eV": 1.65, "share_on_the_guest": 0.3}, "film's_strain_energy_eV": 1.93, "atoms_within_3.6_Å_of_the_guest_xyz": "N -1.00 -1.41 1.17; N 2.07 -0.20 -0.31; N 0.75 1.30 1.81; B -1.35 1.76 -0.86; N -0.09 -1.87 -1.60; N -0.03 2.28 -1.15; N -1.81 0.70 -1.87; B 2.59 1.05 0.22; B 2.67 -0.77 0.85; B -2.35 -1.59 0.68; N -3.10 -0.64 -0.17; B -0.70 -2.04 2.41; B -0.76 -3.03 -1.08; B -2.95 -0.19 -1.52; N -2.23 2.48 0.05; B 2.05 1.08 2.42; B 1.19 -2.09 -2.33; B 0.50 2.18 -2.50; N 2.48 2.35 -0.25; B 0.16 2.45 2.42; B -0.51 -1.68 -3.07; B -2.36 2.17 1.49; N 3.13 0.57 1.57"}, "highest_top": {"distance_from_the_lowest_site_Å": 4.9, "film's_bonds_changed_since_then": {"broken": {"B–N": 5, "B–B": 1}, "made": {"B–N": 7, "B–B": 2}}, "neighbours_Å": "N 2.19, N 2.20, B 2.22, N 2.29, N 2.31, B 2.31, N 2.33", "guest's_Bader_charge_e": 2.07, "cell's_moment_μB": 1.0, "guest's_Hirshfeld_moment_μB": 0.51, "highest_filled_level": {"over_the_film's_valence_edge_eV": -0.06, "share_on_the_guest": 0.39}, "lowest_empty_level": {"over_the_film's_valence_edge_eV": 0.71, "share_on_the_guest": 0.51}, "film's_strain_energy_eV": 2.93, "atoms_within_3.6_Å_of_the_guest_xyz": "N -1.66 1.03 0.99; N -0.84 -1.20 1.63; B -0.22 0.38 -2.17; N 0.90 1.24 -1.70; N 1.42 -0.03 1.83; B 0.52 -1.51 1.68; N -1.61 0.65 -1.56; B -1.26 0.05 2.11; B -2.39 0.74 -0.33; N 1.00 -2.42 0.69; B 2.72 0.50 1.16; B 2.37 1.33 -1.42; N -0.02 -0.71 -3.05; B 0.73 0.60 3.03; N 2.88 1.36 -0.04; B 0.09 -3.20 -0.25; N -0.66 0.56 3.30; B -1.91 2.36 1.60; B 0.60 2.67 -2.10; B 2.49 -2.47 0.49"}, "hops": [{"top_eV": 3.38, "top_is": "the highest point of a pull or a band, as no saddle converged", "neighbours_at_the_top_Å": "N 1.99, N 2.04, N 2.25, B 2.38, N 2.48", "next_site_eV": 1.43, "neighbours_there_Å": "N 2.01, N 2.02, N 2.22, B 2.38, N 2.47", "guest_moves_Å": 0.5, "film's_largest_move_Å": 0.9, "lesser_sites_passed": 1}, {"top_eV": 3.15, "neighbours_at_the_top_Å": "N 2.01, N 2.11, N 2.22, B 2.40, N 2.51", "next_site_eV": 1.44, "neighbours_there_Å": "N 2.02, N 2.06, N 2.19, B 2.44, N 2.61", "guest_moves_Å": 0.1, "film's_largest_move_Å": 1.6}, {"top_eV": 4.13, "neighbours_at_the_top_Å": "N 2.01, N 2.15, N 2.18, N 2.28, B 2.35, N 2.50", "next_site_eV": 3.08, "neighbours_there_Å": "N 2.05, N 2.08, N 2.19, N 2.37, N 2.37, B 2.43, N 2.50", "guest_moves_Å": 2.3, "film's_largest_move_Å": 1.0, "lesser_sites_passed": 1}, {"top_eV": 5.92, "neighbours_at_the_top_Å": "N 2.12, N 2.12, N 2.29, N 2.39, N 2.43, N 2.69, B 2.80", "next_site_eV": 3.67, "neighbours_there_Å": "N 2.25, N 2.33, N 2.33, N 2.34, B 2.34, N 2.37, N 2.50, B 2.51, B 2.57, N 2.60", "guest_moves_Å": 2.7, "film's_largest_move_Å": 1.0, "lesser_sites_passed": 2}, {"neighbours_at_the_top_Å": "N 2.19, N 2.20, B 2.22, N 2.29, N 2.31, B 2.31, N 2.33", "next_site_eV": 2.85, "neighbours_there_Å": "N 1.98, N 2.32, N 2.39, N 2.55, N 2.59, N 2.91", "guest_moves_Å": 5.1, "film's_largest_move_Å": 1.2, "lesser_sites_passed": 3}, {"top_eV": 5.52, "neighbours_at_the_top_Å": "N 2.08, N 2.21, B 2.32, B 2.79, N 3.01", "next_site_eV": 4.2, "neighbours_there_Å": "N 2.13, N 2.18, N 2.20, B 2.32, N 2.40", "guest_moves_Å": 5.5, "film's_largest_move_Å": 1.3, "lesser_sites_passed": 4}], "film's_bonds_changed_at_the_end": {"broken": {"B–N": 6, "B–B": 1}, "made": {"B–N": 11, "B–B": 2}}, "lasting_change_in_the_film_eV": 1.41}}}, "doubts": ["Some of these results are doubtful; see the notes after them."], "notes_on_the_results": {"doubts": ["At the lowest site in cell 1, in r²SCAN, r²SCAN+rVV10, PBEsol, HSE06 and DD-PBE0, much of the spin lies in the film, away from the guest.", "In cell 1 the guest leaves the film damaged, so a lower way probably exists, which may be a collective one.", "In cell 3 the guest leaves the film damaged, so a lower way probably exists, which may be a collective one."]}, "run_times": ["further relaxations at one charge, in r²SCAN at the searches' cutoff, in our DFT code, 3 runs (133 atoms): 124 to 216 s each on one H100.", "a stretch of the search for hops, in r²SCAN at the searches' cutoff, in our DFT code, 7 runs (133 atoms): 615 to 4,006 s each on one H100.", "searches for saddles and their ends with a learned potential, and not DFT, 6 runs (133 atoms): 560 to 763 s each on one shared H100.", "saddles from proposed paths, in r²SCAN at the searches' cutoff, in our DFT code, 3 runs (133 atoms): 371 to 585 s each on one H100.", "single points in r²SCAN, with the search for lower states, in our DFT code, 12 runs (132 to 133 atoms): 83 to 727 s each on 8 vCPUs (AMD EPYC 9755).", "single points in r²SCAN, then r²SCAN+rVV10, then PBEsol, with the search for lower states, in our DFT code, 9 runs (133 atoms): 158 to 474 s each on 8 vCPUs (AMD EPYC 9755).", "single points in HSE06, then DD-PBE0, with the search for lower states, in our DFT code, 9 runs (133 atoms): 21 to 39 s each on one H100.", "relaxations of the film with the guest taken out, in r²SCAN at the searches' cutoff, in our DFT code, 3 runs (132 atoms): 570 to 724 s each on 4 vCPUs (AMD EPYC 9755).", "bands that could complete a lower chain, in r²SCAN at the searches' cutoff, in our DFT code (133 atoms): 192 s on one H100."]}